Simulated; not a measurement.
{"title": "Sb(CH₃)₃(g) → Sb(CH₃)₂* + CH₃*, at two bonded surface atoms (bare Ga and bare As) on GaAs(110)", "sort": "dissociative adsorption", "process": "epitaxy on GaAs from the vapour, or its doping, pretreatment or contamination", "equation": "Sb(CH₃)₃(g) → Sb(CH₃)₂* + CH₃*", "surface": "GaAs(110): unreconstructed, and the face of cleavage rather than the usual one of growth. It is clean. The site is two bonded surface atoms (Ga and As), which are bare. In the equation, * marks a group on the surface.", "molecules": ["trimethylantimony"], "series": [{"series": "dissociative adsorption, as the reaction changes (crystal: GaAs; face: (110); cover of the other sites: none; at two bonded surface atoms (bare Ga and bare As))", "what_changes": "the reaction", "here": "Sb(CH₃)₃(g) → Sb(CH₃)₂* + CH₃*"}, {"series": "dissociative adsorption, as the face changes (reaction: Sb(CH₃)₃(g) → Sb(CH₃)₂* + CH₃*; crystal: GaAs; cover of the other sites: none)", "what_changes": "the face", "here": "(110), at two bonded surface atoms (bare Ga and bare As)"}, {"series": "dissociative adsorption, as the crystal changes (reaction: Sb(CH₃)₃(g) → Sb(CH₃)₂* + CH₃*; face: (110); cover of the other sites: none; site: two bonded surface atoms)", "what_changes": "the crystal", "here": "GaAs, at two bonded surface atoms (bare Ga and bare As)"}, {"series": "dissociative adsorption, as the site changes (reaction: Sb(CH₃)₃(g) → Sb(CH₃)₂* + CH₃*; crystal: GaAs; face: (110); cover of the other sites: none)", "what_changes": "the site", "here": "at two bonded surface atoms (bare Ga and bare As)"}], "method": {"slab": "The slab has 5 atomic layers, and was built at the bulk's r²SCAN+rVV10 lattice constants. Its lowest layer is held, as is the underside's ending of H. The top's reconstruction and cover were chosen, and weren't tested against others. For this record DFT relaxed all but the 24 held atoms of the slab's 72 (Ga₃₀As₃₀H₁₂), in a periodic cell of 11.98 by 11.30 Å at 90° (1.35 nm²) that is 27.5 Å high.", "dft": "Plane-wave PAW DFT in our DFT code, with a cutoff of 510 eV (around which the plane waves fade out), a 2×2 mesh of k-points shifted from Γ by 0.5 and 0.5 of a step, Gaussian smearing of 0.02 eV and a dipole correction. Each gas is one molecule in a box, at the same cutoff. Structures were converged on r²SCAN+rVV10's own forces, to 0.03 eV/Å unless a doubt says otherwise, by our optimiser, in which a learned potential only chooses the next point. Each energy is then a single point with a search for lower electronic states, magnetic ones included. The values in HSE06-D3(BJ), rev-vdW-DF2 and RPBE are such single points on r²SCAN+rVV10's structures, and not those methods' own minima or saddles. RPBE has no dispersion term, so can put a state that dispersion binds, as it does a large adsorbed molecule, far too high. The values on a finer k-mesh are single points on the same structures. VASP 6.6.1 repeated r²SCAN+rVV10's single points, with its own PAW datasets and a cutoff of 600 eV.", "search": "Paths were searched with the potential PET-MAD (PET-MAD-S 1.6, learned from r²SCAN without spin), with D3(BJ) added. From 2 choices of reacting atoms it relaxed 104 poses with the bonds half made, tried to climb from 18 of them to saddles, and drove the bonds from 10 other starts, and found 16 paths, repeats included. The choices were of these sorts: Sb(CH₃)₂ goes to the Ga atom and CH₃ to the As atom; Sb(CH₃)₂ goes to the As atom and CH₃ to the Ga atom. 3 of the lowest paths were then tried in DFT. The record gives one that runs downhill from the gas if there is one, and otherwise the lowest, preferring those without side reactions. Each saddle has a negative curvature in DFT, and was followed down on both sides. A lower path, or another reaction altogether, may exist. Any barrier between the gas and the path's start wasn't searched for in DFT.", "zero_point_terms": "They are harmonic, from the vibrations of 19 atoms at and around the reacting bonds, with all the others held. Each is for r²SCAN+rVV10's own states, and needn't suit a method whose value is between others.", "warnings": "The optimiser's points go through the program's interface for dynamics, which can warn of a trajectory's energy whenever the search jumps to an unrelated structure. A real change of electronic state at a given structure shows against its single point, and is then listed as a doubt."}, "known_errors": ["This sort of step missed our check against measurements. Against 3 measured activation energies of hydrides' and HCl's sticking on Si(001) and Ge(001), with zero-point terms added and the lowest of our mechanisms for each, r²SCAN+rVV10 was off by 0.33 eV on average (98% of their mean size), and too low in each. On the same structures the error was 0.26 eV (77%) in HSE06-D3(BJ), 0.21 eV (62%) in rev-vdW-DF2, 0.19 eV (57%) in RPBE. An apparent activation energy of sticking is only a rough measure of the saddle's energy from the gas.", "In 94 random steps of this kind, a second search with two to four times the tries found a path more than 0.1 eV lower, or one with no barrier, in 6, where barriers averaged 1.0 eV. Six slower ones hadn't ended, and neither search can find a mechanism that wasn't among its routes.", "On our structures, mostly of non-metals, VASP's single points repeated 133 of r²SCAN+rVV10's barriers to 0.008 eV on average (1% of their mean size), and 159 reaction energies to 0.012 eV (1%). A finer k-mesh moved such values by under 0.01 eV on average (under 1%), and by 0.17 eV at most.", "Energies are electronic ones, extrapolated to no smearing, with no zero-point, thermal or entropy terms and no spin–orbit coupling. They hold for this slab and coverage, and the slab's size wasn't varied for this case."], "doubts": ["Some of these results are doubtful; see the notes after them."], "reacting_bonds": {"site_and_mechanism": "Sb(CH₃)₂ goes to the As atom and CH₃ to the Ga atom", "bonds_to_form": ["Sb73–As2", "C74–Ga5"], "bonds_to_break": ["Sb73–C74"]}, "outcome": "One saddle was found on the path.", "values": [{"quantity": "barrier", "definition": "The energy of the saddle less that of the adsorbed complex. The path itself starts 0.77 eV above the latter, and no barrier between those two was calculated.", "eV": {"r²SCAN+rVV10": 1.84, "HSE06-D3(BJ)": 1.95, "rev-vdW-DF2": 1.72, "RPBE": 1.74, "r²SCAN+rVV10 on a finer k-mesh": 1.84, "r²SCAN+rVV10 in VASP": 1.83}, "agreement": "The slab's 3 methods with dispersion span 0.23 eV, or 12% of r²SCAN+rVV10's value.", "zero_point_term_to_add_eV": {"r²SCAN+rVV10": -0.06}}, {"quantity": "saddle's energy from the gas", "definition": "The energy of the saddle less that of the reactants apart. It's negative where the saddle lies below the gas's level.", "eV": {"r²SCAN+rVV10": 0.7, "HSE06-D3(BJ)": 0.54, "rev-vdW-DF2": 0.81, "RPBE": 1.6, "r²SCAN+rVV10 on a finer k-mesh": 0.7, "r²SCAN+rVV10 in VASP": 0.69}, "agreement": "The slab's 3 methods with dispersion agree on the sign, and span 0.27 eV, or 39% of r²SCAN+rVV10's value. RPBE, without dispersion, has the same sign as r²SCAN+rVV10.", "zero_point_term_to_add_eV": {"r²SCAN+rVV10": 0.0}}, {"quantity": "reverse barrier", "definition": "The energy of the saddle less that of the path's end.", "eV": {"r²SCAN+rVV10": 2.06, "HSE06-D3(BJ)": 2.25, "rev-vdW-DF2": 1.96, "RPBE": 1.73, "r²SCAN+rVV10 on a finer k-mesh": 2.06, "r²SCAN+rVV10 in VASP": 2.07}, "agreement": "The slab's 3 methods with dispersion span 0.29 eV, or 14% of r²SCAN+rVV10's value.", "zero_point_term_to_add_eV": {"r²SCAN+rVV10": -0.04}}, {"quantity": "adsorption energy", "definition": "The energy of the adsorbed complex less that of the reactants apart. It's negative where the gas binds, before it reacts. Only places near the reacting sites were searched.", "eV": {"r²SCAN+rVV10": -1.14, "HSE06-D3(BJ)": -1.41, "rev-vdW-DF2": -0.91, "RPBE": -0.13, "r²SCAN+rVV10 on a finer k-mesh": -1.14, "r²SCAN+rVV10 in VASP": -1.14}, "agreement": "The slab's 3 methods with dispersion agree on the sign, and span 0.50 eV, or 44% of r²SCAN+rVV10's value. RPBE, without dispersion, has the same sign as r²SCAN+rVV10.", "zero_point_term_to_add_eV": {"r²SCAN+rVV10": 0.06}}, {"quantity": "reaction energy", "definition": "The energy of the path's end less that of the reactants apart. It's negative where the step releases energy. The product is the minimum in which this path ends, and may not be the lowest.", "eV": {"r²SCAN+rVV10": -1.36, "HSE06-D3(BJ)": -1.71, "rev-vdW-DF2": -1.14, "RPBE": -0.13, "r²SCAN+rVV10 on a finer k-mesh": -1.36, "r²SCAN+rVV10 in VASP": -1.38}, "agreement": "The slab's 3 methods with dispersion agree on the sign, and span 0.57 eV, or 42% of r²SCAN+rVV10's value. RPBE, without dispersion, has the same sign as r²SCAN+rVV10.", "zero_point_term_to_add_eV": {"r²SCAN+rVV10": 0.03}}, {"quantity": "reaction energy to the lowest product found", "definition": "The same equation's energy, to the lowest product of a separate search over sites and conformers, which a learned potential proposed and DFT relaxed. No path to that product was calculated. This case's series take this value. Its route or site, before it relaxed: Sb(CH₃)₂ goes to the As atom and CH₃ to the Ga atom. In it As2 is bonded to Ga4, Ga14, Ga5 and Sb73; Ga5 is bonded to C74, As3, As17 and As2; Sb73 is bonded to C82, C78, As2 and Ga10; C74 is bonded to H76, H75, H77 and Ga5.", "eV": {"r²SCAN+rVV10": -1.46, "HSE06-D3(BJ)": -1.81, "rev-vdW-DF2": -1.23, "RPBE": -0.26, "r²SCAN+rVV10 on a finer k-mesh": -1.46, "r²SCAN+rVV10 in VASP": -1.47}, "agreement": "The slab's 3 methods with dispersion agree on the sign, and span 0.58 eV, or 40% of r²SCAN+rVV10's value. RPBE, without dispersion, has the same sign as r²SCAN+rVV10."}], "rate_constants": {"about": "log₁₀ of rates in s⁻¹ over one saddle at one site, by harmonic transition-state theory. Each takes its method's energies, and r²SCAN+rVV10's quantum vibrations of the atoms that the zero-point terms cover, with those under 50 cm⁻¹ raised to that. The spread is that of the methods with dispersion. It isn't the whole error, since tunnelling, other paths, anharmonic motion and the other atoms' entropy are left out. None is given where a barrier is too low for the theory, or from a molecule that the method binds by under 3kT. They haven't been checked against measurements, and aren't rates of growth or etching.", "tables": [{"of": "From the gas over the saddle. It's for a free site and an ideal gas at 1 Torr, and holds while adsorbed molecules mostly desorb again. None is given where they would mostly fill the site.", "rates": [{"celsius": 400, "log10_per_second": {"r²SCAN+rVV10": -5.3, "HSE06-D3(BJ)": -4.0, "rev-vdW-DF2": -6.1, "RPBE": -12.0}, "spread_in_decades": 2.1}, {"celsius": 550, "log10_per_second": {"r²SCAN+rVV10": -4.2, "HSE06-D3(BJ)": -3.1, "rev-vdW-DF2": -4.8, "RPBE": -9.7}, "spread_in_decades": 1.7}, {"celsius": 700, "log10_per_second": {"r²SCAN+rVV10": -3.4, "HSE06-D3(BJ)": -2.5, "rev-vdW-DF2": -3.9, "RPBE": -8.0}, "spread_in_decades": 1.4}]}, {"of": "From the adsorbed complex over the saddle. The molecule can desorb instead, so this doesn't rank gases by how readily they react.", "rates": [{"celsius": 400, "log10_per_second": {"r²SCAN+rVV10": -0.8, "HSE06-D3(BJ)": -1.6, "rev-vdW-DF2": 0.1, "RPBE": null}, "spread_in_decades": 1.7}, {"celsius": 550, "log10_per_second": {"r²SCAN+rVV10": 1.7, "HSE06-D3(BJ)": 1.0, "rev-vdW-DF2": 2.4, "RPBE": null}, "spread_in_decades": 1.4}, {"celsius": 700, "log10_per_second": {"r²SCAN+rVV10": 3.4, "HSE06-D3(BJ)": 2.8, "rev-vdW-DF2": 4.0, "RPBE": null}, "spread_in_decades": 1.2}]}, {"of": "Backwards from the path's end over the saddle.", "rates": [{"celsius": 400, "log10_per_second": {"r²SCAN+rVV10": -2.7, "HSE06-D3(BJ)": -4.1, "rev-vdW-DF2": -1.9, "RPBE": -0.2}, "spread_in_decades": 2.2}, {"celsius": 550, "log10_per_second": {"r²SCAN+rVV10": 0.1, "HSE06-D3(BJ)": -1.0, "rev-vdW-DF2": 0.7, "RPBE": 2.1}, "spread_in_decades": 1.7}, {"celsius": 700, "log10_per_second": {"r²SCAN+rVV10": 2.0, "HSE06-D3(BJ)": 1.1, "rev-vdW-DF2": 2.6, "RPBE": 3.7}, "spread_in_decades": 1.5}]}]}, "states": {"about": "All of these are r²SCAN+rVV10's, unless a key names another method. An atom's number is its place in the cell, and a bonded neighbour is any atom within about 1.3 times the sum of the covalent radii, which at a saddle can be a mere contact. Energies count from the surface before the step, with any arriving gas far away. An imaginary wavenumber is from DFT's curvature along a direction that the optimiser's model gave, so its size is a lower limit. A slab's gap and edges are those of the whole thin slab at its k-points, surface states and underside included, so they aren't the material's own. Those points omit Γ, so they can overstate even the slab's gap, and serve only to compare states. Where a molecule has no bound empty level, its LUMO is a state of its box. The dipole is the whole cell's, and is positive where its positive end is on top.", "in_order": [{"state": "the surface before the step", "is": "a minimum", "bonded_neighbours_Å": {"As2": "Ga5 2.42, Ga4 2.42, Ga14 2.47", "Ga5": "As17 2.41, As2 2.42, As3 2.42"}, "bader_charges_e": {"As2": -0.63, "Ga5": 0.68}, "gap_eV": {"r²SCAN+rVV10": 1.73, "HSE06-D3(BJ)": 2.11}, "band_edges_from_the_vacuum_eV": {"r²SCAN+rVV10": {"highest_filled": -5.48, "lowest_empty": -3.75}, "HSE06-D3(BJ)": {"highest_filled": -5.66, "lowest_empty": -3.54}}, "dipole_e_Å": -0.12}, {"state": "the arriving gas", "is": "a molecule of SbC₃H₉", "lengths_Å": {"Sb73–C74": 2.16}, "bonded_neighbours_Å": {"Sb73": "C82 2.16, C78 2.16, C74 2.16", "C74": "H77 1.09, H75 1.09, H76 1.09, Sb73 2.16"}, "bader_charges_e": {"Sb73": 1.08, "C74": -0.37}, "homo_lumo_gap_eV": {"r²SCAN+rVV10": 5.38, "HSE06-D3(BJ)": 5.57}}, {"state": "the adsorbed complex", "is": "a minimum off the path, the lowest that was found with the gas whole, which may lie at another site", "energy_eV": -1.14, "lengths_Å": {"Sb73–C74": 2.14, "Sb73–Ga5": 2.76, "Sb73–As2": 3.7}, "bonded_neighbours_Å": {"As2": "Ga4 2.41, Ga14 2.44, Ga5 2.47", "Ga5": "As17 2.43, As3 2.46, As2 2.47, Sb73 2.76", "Sb73": "C74 2.14, C82 2.14, C78 2.14, Ga5 2.76", "C74": "H76 1.09, H77 1.09, H75 1.09, Sb73 2.14"}, "bader_charges_e": {"As2": -0.68, "Ga5": 0.65, "Sb73": 1.14, "C74": -0.39, "sum over the atoms from the gas": 0.22}, "gap_eV": {"r²SCAN+rVV10": 1.77, "HSE06-D3(BJ)": 2.16}, "dipole_e_Å": 0.49, "other_bonds_since_the_reactants": "Ga5–Sb73 formed"}, {"state": "the path's start", "is": "a minimum", "energy_eV": -0.37, "lengths_Å": {"Sb73–As2": 3.9, "C74–Ga5": 3.13, "Sb73–C74": 2.17}}, {"state": "the saddle", "is": "a saddle", "energy_eV": 0.7, "lengths_Å": {"Sb73–As2": 3.08, "C74–Ga5": 2.09, "Sb73–C74": 2.8}, "angles_deg": {"C74–Sb73–As2": 72, "Sb73–C74–Ga5": 80}, "imaginary_wavenumber_per_cm": 171, "bonded_neighbours_Å": {"As2": "Ga4 2.40, Ga14 2.43, Ga5 2.45, Sb73 3.08", "Ga5": "C74 2.09, As2 2.45, As17 2.46, As3 2.46, Sb73 3.20", "Sb73": "C82 2.16, C78 2.17, As2 3.08, Ga5 3.20", "C74": "H76 1.09, H75 1.09, H77 1.10, Ga5 2.09"}, "bader_charges_e": {"As2": -0.77, "Ga5": 0.87, "Sb73": 1.16, "C74": -0.48, "sum over the atoms from the gas": 0.07}, "gap_eV": {"r²SCAN+rVV10": 1.1, "HSE06-D3(BJ)": 1.49}, "dipole_e_Å": 0.54}, {"state": "the path's end", "is": "a minimum", "energy_eV": -1.36, "lengths_Å": {"Sb73–As2": 2.65, "C74–Ga5": 1.97, "Sb73–C74": 4.77}, "bonded_neighbours_Å": {"As2": "Ga4 2.46, Ga14 2.47, Ga5 2.55, Sb73 2.65", "Ga5": "C74 1.97, As3 2.45, As17 2.46, As2 2.55", "Sb73": "C78 2.16, C82 2.16, As2 2.65, Ga11 3.13", "C74": "H75 1.09, H76 1.09, H77 1.09, Ga5 1.97"}, "bader_charges_e": {"As2": -0.7, "Ga5": 0.93, "Sb73": 0.9, "C74": -0.4, "sum over the atoms from the gas": -0.1}, "gap_eV": {"r²SCAN+rVV10": 1.74, "HSE06-D3(BJ)": 2.13}, "dipole_e_Å": 0.33, "other_bonds_since_the_reactants": "Ga11–Sb73 formed"}]}, "structures": {"about": "Positions in Å of the reacting groups and the atoms that hold them, with the vacuum along +z. The slab is periodic in its plane, so two bonded atoms may be printed a cell apart. The minima and saddles are r²SCAN+rVV10's.", "the path's start": "As2 3.99 1.14 15.48; As3 7.99 1.14 15.49; Ga4 2.00 2.34 14.82; Ga5 6.00 2.35 14.85; Ga11 5.99 -3.30 14.82; Ga14 3.99 -0.05 13.33; As17 5.99 4.16 13.26; Sb73 5.59 2.38 18.81; C74 6.03 4.04 17.49; H75 5.88 4.98 18.02; H76 7.06 4.00 17.12; H77 5.33 4.05 16.64; C78 6.40 3.40 20.54; H79 6.18 2.83 21.45; H80 7.48 3.49 20.44; H81 5.95 4.39 20.62; C82 3.56 3.03 19.17; H83 3.17 2.53 20.05; H84 3.55 4.11 19.31; H85 2.94 2.77 18.31", "the saddle": "As2 3.97 1.24 15.32; As3 8.00 1.15 15.46; Ga4 1.92 2.38 14.81; Ga5 6.02 2.58 15.20; Ga11 6.00 -3.30 14.82; Ga14 3.98 -0.10 13.29; As17 6.01 4.14 13.30; Sb73 5.50 1.08 17.99; C74 5.77 3.67 16.97; H75 5.02 3.57 17.76; H76 6.72 3.97 17.41; H77 5.36 4.50 16.38; C78 6.68 2.16 19.45; H79 6.78 1.47 20.29; H80 7.67 2.37 19.05; H81 6.20 3.08 19.78; C82 3.65 1.51 19.01; H83 3.77 1.19 20.05; H84 3.43 2.57 18.99; H85 2.83 0.96 18.53", "the path's end": "As2 4.13 1.32 15.17; As3 8.00 1.11 15.49; Ga4 1.88 2.29 14.87; Ga5 6.21 2.78 15.36; Ga11 5.88 -3.08 14.98; Ga14 4.03 -0.08 13.14; As17 6.01 4.13 13.32; Sb73 4.66 -0.77 16.71; C74 5.98 3.80 17.03; H75 5.04 4.34 17.04; H76 6.01 3.12 17.89; H77 6.80 4.52 17.13; C78 5.36 0.22 18.49; H79 5.41 -0.52 19.28; H80 6.35 0.63 18.30; H81 4.66 1.01 18.76; C82 2.69 -1.25 17.46; H83 2.72 -2.23 17.94; H84 2.40 -0.49 18.18; H85 1.97 -1.25 16.64"}, "notes_on_the_results": {"doubts": ["The path's start lies 0.77 eV above the adsorbed complex. No path up to it was converged, so a higher saddle may lie there. Or a much easier way may start from that complex."]}, "run_times": ["relaxations with the learned potential PET-MAD and D3(BJ) (72 atoms): 32 s on 8 vCPUs (AMD EPYC).", "search for the step's paths with the learned potential PET-MAD and D3(BJ) (85 atoms): 3,445 s on 16 vCPUs (AMD EPYC).", "r²SCAN+rVV10 relaxation in our DFT code, with the learned potential PET-MAD choosing the steps, 5 runs (72 to 85 atoms): 72 to 124 s each on 16 vCPUs (AMD EPYC).", "r²SCAN+rVV10 single point in our DFT code, with a search for lower electronic states, 8 runs (72 to 85 atoms): 125 to 323 s each on 16 vCPUs (AMD EPYC, AMD EPYC 9755, Intel Xeon).", "r²SCAN+rVV10 relaxation of a molecule in our DFT code, with the learned potential PET-MAD choosing the steps (13 atoms): 42 s on 8 vCPUs (AMD EPYC).", "r²SCAN+rVV10 single point of a molecule in our DFT code, with a search for lower electronic states, 2 runs (13 atoms): 24 to 45 s each on 8 vCPUs (AMD EPYC).", "r²SCAN+rVV10 search for saddles and their ends in our DFT code, with the learned potential PET-MAD choosing the steps (85 atoms): 3,736 s on 16 vCPUs (Intel Xeon).", "search for the lowest product with the learned potential PET-MAD and D3(BJ) (85 atoms): 293 s on 16 vCPUs (Intel Xeon).", "rev-vdW-DF2 single point in our DFT code, with a search for lower electronic states, 2 runs (72 to 85 atoms): 107 to 117 s each on 16 vCPUs (AMD EPYC).", "RPBE single point in our DFT code, with a search for lower electronic states, 2 runs (72 to 85 atoms): 80 to 109 s each on 16 vCPUs (AMD EPYC).", "HSE06-D3(BJ) single point in our DFT code, with a search for lower electronic states (85 atoms): 1,177 s on 16 vCPUs (Intel Xeon).", "ωB97M-V single point in our DFT code, with a search for lower electronic states (85 atoms): 5,415 s on 16 vCPUs (AMD EPYC 9755).", "r²SCAN+rVV10 single point in our DFT code, with a search for lower electronic states, 2 runs (72 to 85 atoms): 234 to 382 s each on 32 vCPUs (AMD EPYC, Intel Xeon).", "rev-vdW-DF2 single point of a molecule in our DFT code, with a search for lower electronic states (13 atoms): 38 s on 8 vCPUs (Intel Xeon).", "RPBE single point of a molecule in our DFT code, with a search for lower electronic states (13 atoms): 15 s on 8 vCPUs (Intel Xeon).", "HSE06-D3(BJ) single point of a molecule in our DFT code, with a search for lower electronic states (13 atoms): 32 s on 8 vCPUs (Intel Xeon).", "HSE06-D3(BJ) single point in our DFT code, with a search for lower electronic states (72 atoms): 21 s on one H200.", "rev-vdW-DF2 single points on 3 structures in our DFT code, with a search for lower electronic states (85 atoms): 1,310 s on 16 vCPUs (Intel Xeon).", "RPBE single points on 3 structures in our DFT code, with a search for lower electronic states (85 atoms): 700 s on 16 vCPUs (Intel Xeon).", "HSE06-D3(BJ) single points on 3 structures in our DFT code, with a search for lower electronic states (85 atoms): 85 s on one H100.", "r²SCAN+rVV10 single points on 3 structures in our DFT code, with a search for lower electronic states (85 atoms): 878 s on 32 vCPUs (AMD EPYC).", "r²SCAN+rVV10 force constants by finite differences in our DFT code, 4 runs (72 to 85 atoms): 669 to 3,019 s each on 16 vCPUs (AMD EPYC, Intel Xeon, Intel Xeon 6975P-C).", "r²SCAN+rVV10 force constants by finite differences in our DFT code (13 atoms): 447 s on 8 vCPUs (AMD EPYC 9755)."]}